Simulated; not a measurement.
{"formula": "SrCoWO6", "space_group": "C2", "property": "electric field gradients and quadrupole couplings", "method": {"name": "r²SCAN+U (U = 2.3 eV on Co and 3 eV on W)", "program": "dft", "known_error": "In our tests on 74 crystals, none a known magnet or with a U, 83 quadrupole couplings lay typically 10% from the measured ones, but small ones can be far off, and in four salts with nearly degenerate d orbitals Fe's Mössbauer splittings were mostly 1.6 to 3 times too large."}, "notes": ["The gradients are for atoms at rest. Vzz is the tensor's principal value of largest size. A coupling is the size of eQVzz/h, for the isotope's tabulated quadrupole moment Q (Stone, IAEA, INDC(NDS)-0833, 2021). A site's number counts its element's sites in the structure's order.", "Spin–orbit coupling is left out, which can move the gradients at and beside W. In our tests it moved some heavy elements' by next to nothing, and Bi's in Bi₂Se₃ by over half.", "We haven't compared a gradient at W with measurement, so the known error doesn't cover it.", "The gradients are those of the magnetic state, whose order, uneven filling of the orbitals or slight distortion can give a site a gradient or an asymmetry that the structure's symmetry forbids. Where it makes a site's atoms differ, the largest is given. An NQR line leaves out the hyperfine field of that order, which would split it.", "The remaining notes are on the crystal's structure and ground state.", "The crystal's structure is within 0.1 Å of space group P312.", "In our tests on oxides, the gap in r²SCAN with a U missed measured ones by 0.5 eV on average, and was about as often too wide as too narrow.", "r²SCAN+U can choose the wrong magnetic order, or give one to a crystal that really has none.", "With a U, an order of the d orbitals can distort a crystal far more than it really does."], "caution": "The crystal's structure or ground state is in some doubt; see the notes after the results.", "values": {"sites": {"Sr": {"Vzz_1e21_V_per_m2": -4.07, "asymmetry": 0.01, "isotope": "87Sr", "quadrupole_coupling_size_MHz": 30.0, "highest_NQR_line_MHz": 5.01}, "Co": {"Vzz_1e21_V_per_m2": -15.2, "asymmetry": 0.21, "Vzz_axis": "at 82° to its shortest bond (to O)", "isotope": "59Co", "quadrupole_coupling_size_MHz": 155, "highest_NQR_line_MHz": 33.0}, "W": {"Vzz_1e21_V_per_m2": 13.3, "asymmetry": 0.08}, "O1": {"Vzz_1e21_V_per_m2": 7.53, "asymmetry": 0.46, "isotope": "17O", "quadrupole_coupling_size_MHz": 4.66, "highest_NQR_line_MHz": 1.35}, "O2": {"Vzz_1e21_V_per_m2": 7.21, "asymmetry": 0.4, "isotope": "17O", "quadrupole_coupling_size_MHz": 4.46, "highest_NQR_line_MHz": 1.3}, "O3": {"Vzz_1e21_V_per_m2": 7.04, "asymmetry": 0.34, "isotope": "17O", "quadrupole_coupling_size_MHz": 4.36, "highest_NQR_line_MHz": 1.28}}}, "structure": {"cell": {"a": 5.07, "b": 8.701, "c": 5.371, "beta": 90.54}, "sites": [["Sr", "2a", 0, 0, 0], ["Co", "2b", 0, 0.6697, 0.5], ["W", "2b", 0, 0.3324, 0.5], ["O", "4c", 0.114, 0.5036, 0.6977], ["O", "4c", 0.1871, 0.8057, 0.6977], ["O", "4c", 0.1957, 0.1925, 0.7009]], "relaxed_in": "r²SCAN+U (U = 2.3 eV on Co and 3 eV on W)", "starting_structure": "a calculated one from the Alexandria database"}, "ground_state": {"method": "r²SCAN+U", "program": "dft", "energy_above_hull_meV_per_atom": 130, "magnetic_order": "antiferromagnetic"}, "notes_on_the_results": {"notes": ["By Löwdin's projections, Co's d orbitals hold 7.06 electrons, and dxy + dx²−y² − (dxz + dyz)/2 − dz² is −0.53, with z along the axis of Vzz. These counts move charge from anions to cations, so they compare only between sites with like neighbours, and to about 0.03 electron. A positive imbalance makes Vzz more positive, but uneven p orbitals, which aren't counted, often outweigh it.", "The remaining notes are on the crystal's structure and ground state.", "The crystal's relaxation began in space group P312 with 9 atoms in the primitive cell, and didn't keep that symmetry.", "The electrons with a U may settle in several states, and this is the lowest that a search found in this cell."]}, "run_times": {"this_property": ["r²SCAN+U single point with electric field gradients (18 atoms, 180 k-points, spin-polarised): 47 s on 16 vCPUs (AMD EPYC).", "r²SCAN+U single point (18 atoms, 180 k-points, spin-polarised): 59 s on 16 vCPUs (AMD EPYC).", "Together these used 28 vCPU-minutes."]}}